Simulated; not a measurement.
{"formula": "Au2S", "space_group": "Pn-3m", "property": "effective masses", "method": {"name": "r²SCAN without spin–orbit coupling or phonons, as the bare bands' conductivity masses, averaged over each edge's carriers at 300 K", "program": "The DFT code and BoltzTraP2 26.3.1", "known_error": "In our tests against HSE06 with spin–orbit coupling, r²SCAN's mean masses were 8% off for the electrons of 12 semiconductors and 13% off for the holes of nine, which were mostly too light."}, "notes": ["The distance to the next band is the least at one k-point, among the states within 0.1 eV of the edge.", "Spin–orbit coupling on its heavy atoms can change the masses markedly.", "Spin–orbit coupling splits a degenerate valence top, and in our tests on nine cubic crystals made the holes' density-of-states mass 1.8 times lighter.", "The remaining notes are on the crystal's structure and ground state.", "The gap in r²SCAN is typically 20 to 30% too narrow, by our tests.", "With spin–orbit coupling a gap in r²SCAN is usually too narrow, so it needn't be nearer the real one than the gap without."], "caution": "The crystal's structure or ground state is in some doubt; see the notes after the results.", "structure": {"origin_choice": 2, "cell": {"a": 5.279}, "sites": [["Au", "4b", 0, 0, 0], ["S", "2a", 0.25, 0.25, 0.25]], "relaxed_in": "r²SCAN", "starting_structure": "a measured one from the Crystallography Open Database"}, "values": {"electron_mass_mₑ": 0.26, "electron_density_of_states_mass_mₑ": 0.5, "effective_density_of_conduction_states_at_300_K_per_cm3": 8.8e+18, "conduction_bottom_at": "Γ", "distance_to_the_next_conduction_band_eV": 0.0, "hole_mass_mₑ": 1.5, "hole_density_of_states_mass_mₑ": 3.9, "effective_density_of_valence_states_at_300_K_per_cm3": 1.9e+20, "valence_top_at": "Γ", "distance_to_the_next_valence_band_eV": 0.0}, "ground_state": {"method": "r²SCAN", "program": "dft", "energy_above_hull_meV_per_atom": 0, "magnetic_order": "none"}, "notes_on_the_results": {"notes": ["Two bands meet at the conduction bottom.", "Three bands meet at the valence top.", "The remaining notes are on the crystal's structure and ground state.", "Its volume ends 16% larger than in the measured structure from which it began, which is beyond the usual error."]}, "run_times": {"this_property": ["r²SCAN single point with band energies, 4 runs (6 atoms, 54 k-points): from 5 s (bands at 28 k-points) to 12 s (bands at 123 k-points) on 4 vCPUs, summing to 40 s.", "r²SCAN single point with band energies, 2 runs (6 atoms, 54 k-points, bands at 320 k-points): 11 s each on 16 vCPUs (Intel Xeon).", "BoltzTraP2, band interpolation and Boltzmann transport (6 atoms, 6 bands, 422 irreducible k-points): 19 s on 4 vCPUs (AMD EPYC).", "Together these used 9.8 vCPU-minutes."]}}